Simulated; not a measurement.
{"formula": "Li2CN2", "space_group": "I4/mmm", "property": "point defect", "of": {"defect": "Mg on Li's site"}, "method": {"name": "HSE06 supercell at one k-point, with the atoms held where r²SCAN left them after a search in PBEsol, and corrected for its size", "program": "VASP 6.6.1, with our DFT code for the band gap and the permittivities, and pydefect 0.10.1 for the correction"}, "notes": ["Charges from +1 to −1 were calculated, in a supercell of 80 atoms whose images lie 10.3 Å apart. There, at one mean-value k-point, away from Γ, VASP relaxed ten defect structures with PBEsol, and then, with r²SCAN, the best at each charge that the defect held. A relaxation stops, often at its first step in the second functional, once it is predicted to gain under 4 meV more in the first or 8 meV in the second, and that gain is counted. One that runs out of steps may have up to 50 meV left. The size correction (after Kumagai and Oba) uses a static permittivity of 4.0 to 7.0 by axis.", "Only the nearest neighbours are listed, so longer bonds may be left out.", "The remaining notes are on the crystal's structure and ground state.", "The gap in r²SCAN is typically 20 to 30% too narrow, by our tests."], "caution": "Some of these results are doubtful; see the notes after them.", "structure": {"cell": {"a": 3.656, "c": 8.705}, "sites": [["Li", "4d", 0, 0.5, 0.25], ["C", "2a", 0, 0, 0], ["N", "4e", 0, 0, 0.141]], "relaxed_in": "r²SCAN", "starting_structure": "a measured one from the Crystallography Open Database"}, "values": {"host_band_gap_eV": 4.89, "stable_charges": [1, 0], "further_charges_may_be_stable": true, "transition_levels": [{"charges": "+1/0", "above_valence_band_eV": null, "below_conduction_band_eV": null}]}, "ground_state": {"method": "r²SCAN", "program": "our DFT code", "energy_above_hull_meV_per_atom": 0, "magnetic_order": "none"}, "notes_on_the_results": {"notes": ["VASP then ran HSE06 on two of the defect's structures and on the perfect cell, with the atoms held. Those are the states that were stable in r²SCAN or might become so, and the hybrid hasn't tested any other charge. The valence-band top is the perfect cell's highest level, moved by r²SCAN's step from its k-point to the true top, and the gap of 4.9 eV is HSE06's by our DFT code.", "As the Fermi level rises through the gap, the defect's charge goes from +1 to 0. (+1/0) isn't settled: at a charge of 0, the study in r²SCAN, with self-interaction taken out, traps its electron, and the hybrid binds it less than that study does, and by under 0.6 eV if at all, on a structure from that study. It isn't known whether the defect can turn negative.", "Counting from the valence-band top, the study from r²SCAN's energies, in the same gap, has (+1/0) at 3.14 eV. That study's energy at a charge of 0 isn't plain r²SCAN's, whose self-interaction tends to spread a carrier. The trapped electron's energy is taken from its orbital, as calculated in the same structure without that carrier. Not all of that study's levels are settled.", "At a charge of +1, it has 4 N at 2.04 Å, where Li had 4 N at 2.06 Å.", "With self-interaction taken out, the study in r²SCAN traps an electron 1.75 eV from the conduction-band bottom, at a charge of 0. Methods can differ by half an eV or more on such a carrier, even on one structure.", "These further numbers aren't settled. A state at a charge of 0 isn't counted, since a carrier is bound less than in r²SCAN with its self-interaction taken out. If it is counted, then by HSE06's own states, at +1 and 0, (+1/0) lies 0.45 eV below the conduction-band bottom.", "No starting structure put a second electron into the first one's distortion, so a state with two may lie lower than any here, which would deepen its level or add one.", "HSE06 often makes so wide a gap too narrow, by a few tenths of an eV or, in the widest, by over 2 eV, so levels may lie further from one edge or both than is given, and one just inside the true gap may be missed.", "The remaining notes are on the crystal's structure and ground state.", "Learned potentials relaxed some other structures of this formula and put them higher, and DFT didn't calculate them, so one may still be lower."], "on_the_method": {"known_error": "Twenty donors' levels were 0.13 eV from measured ones on average, but the eight deeper than 0.1 eV were 0.3 off and the worst 1.2."}}, "run_times": {"this_property": ["Our DFT code, r²SCAN single point (5 atoms, 147 k-points): 4 s on 4 vCPUs (AMD EPYC).", "Our DFT code, HSE06 single point with band energies (5 atoms, 75 k-points, bands at 1 k-point): 4 s on 16 vCPUs (AMD EPYC).", "Our DFT code, r²SCAN single point with band energies (5 atoms, 432 k-points, bands at 4 k-points): 5 s on 4 vCPUs (AMD EPYC).", "Our DFT code, r²SCAN DFPT Γ-point phonons, permittivity and Born charges with their ground state (5 atoms, 147 k-points, further k-points of its own for the field's response): 12 s on 4 vCPUs (AMD EPYC).", "pydefect, finite-size charge corrections, 13 runs: 2 to 4 s each on 4 vCPUs (AMD EPYC), summing to 41 s.", "Its runs, timed or not, include those on the perfect crystal, and the semilocal search for the defect's structures."]}}